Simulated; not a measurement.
{"formula": "C28H38Br2Cu2N2P2PtS2", "space_group": "P-1", "property": "band gap under pressure", "method": {"name": "r²SCAN+rVV10, from cells of slightly less and more volume with the shape and atoms relaxed, at 0 K", "program": "dft", "known_error": "In our tests of r²SCAN on nine mostly stiff crystals without moments, the gap's dE/d ln V was on average 1.0 eV from the measured one and its dE/dP 7 meV per GPa, though a soft crystal's error per GPa can be many times that."}, "notes": ["Its molecules, chains or layers are only weakly bound to one another, so the modulus, and any slope per GPa, is rough.", "The slopes leave out spin–orbit coupling, which can change them.", "The remaining notes are on the crystal's structure and ground state.", "r²SCAN binds monovalent Cu in halides too weakly against divalent Cu and the metal, by 0.3 to 0.5 eV for each Cu atom in our tests against measurement. So it makes the real CuCl, CuBr and CuI unstable, and halides with less Cu too stable.", "r²SCAN+rVV10 puts Cu's and Ag's filled d levels too high, so such a compound's gap is typically 0.6 to 1.1 eV too narrow, and can close."], "caution": "Some of these results are doubtful; see the notes after them.", "values": {"gap_slope_with_pressure_meV_per_GPa": 1.7, "gap_slope_with_log_volume_eV": -0.02, "least_direct_gap_slope_with_log_volume_eV": 0.87, "hydrostatic_bulk_modulus_GPa": 10.0}, "structure": {"cell": {"a": 9.076, "b": 9.545, "c": 9.897, "alpha": 78.07, "beta": 82.98, "gamma": 89.43}, "sites": [["N", "2i", 0.0352, 0.7244, 0.4601], ["H", "2i", 0.0284, 0.354, 0.0775], ["H", "2i", 0.0381, 0.601, 0.1897], ["H", "2i", 0.0866, 0.6594, 0.7593], ["H", "2i", 0.1159, 0.4676, 0.3142], ["H", "2i", 0.1186, 0.1532, 0.3645], ["H", "2i", 0.159, 0.9854, 0.317], ["H", "2i", 0.1642, 0.0743, 0.6363], ["H", "2i", 0.1649, 0.686, 0.9081], ["H", "2i", 0.1729, 0.9035, 0.5884], ["H", "2i", 0.2201, 0.373, 0.6029], ["H", "2i", 0.2267, 0.6171, 0.2157], ["H", "2i", 0.2309, 0.1452, 0.2043], ["H", "2i", 0.2825, 0.9401, 0.7151], ["H", "2i", 0.3356, 0.8387, 0.4021], ["H", "2i", 0.3393, 0.5942, 0.466], ["H", "2i", 0.41, 0.4378, 0.9613], ["H", "2i", 0.4731, 0.3364, 0.1751], ["H", "2i", 0.4908, 0.7558, 0.3223], ["H", "2i", 0.4978, 0.9409, 0.3262], ["Pt", "1a", 0, 0, 0], ["Cu", "2i", 0.3561, 0.0922, 0.9561], ["C", "2i", 0.0661, 0.7015, 0.8543], ["C", "2i", 0.0709, 0.6618, 0.3737], ["C", "2i", 0.1159, 0.5817, 0.2671], ["C", "2i", 0.1361, 0.0979, 0.2779], ["C", "2i", 0.1514, 0.1513, 0.9142], ["C", "2i", 0.1765, 0.9596, 0.6736], ["C", "2i", 0.2396, 0.2562, 0.8693], ["C", "2i", 0.2851, 0.4377, 0.6525], ["C", "2i", 0.3041, 0.3899, 0.793], ["C", "2i", 0.3532, 0.5628, 0.5749], ["C", "2i", 0.3939, 0.4733, 0.853], ["C", "2i", 0.4419, 0.6452, 0.6355], ["C", "2i", 0.4563, 0.836, 0.3831], ["C", "2i", 0.461, 0.5987, 0.776], ["P", "2i", 0.0286, 0.8915, 0.8103], ["S", "2i", 0.4656, 0.1967, 0.4551], ["Br", "2i", 0.3913, 0.8392, 0.0283]], "relaxed_in": "r²SCAN+rVV10", "starting_structure": "a measured one from the Crystallography Open Database"}, "ground_state": {"method": "r²SCAN+rVV10", "program": "dft", "energy_above_hull_meV_per_atom": 207, "band_gap_eV": 2.53, "band_gap_with_spin_orbit_eV": 2.49, "magnetic_order": "none"}, "notes_on_the_results": {"notes": ["With 2% less and more volume (steps of 0.02 in ln V), and the shape and atoms relaxed, the pressure changes by +0.22 and −0.18 GPa, which is a bulk modulus of 10.0 GPa. Each 1% of volume changes a by 0.41%, b by 0.23% and c by 0.38%, and the angles too.", "The r²SCAN+rVV10 gap changes by +1 meV when squeezed and by 0 meV when stretched, so dE/d ln V is −0.02 eV and dE/dP is 1.7 meV per GPa.", "The least direct gap changes by −21 meV when squeezed and by +14 meV when stretched, so its dE/d ln V is 0.87 eV and its dE/dP is −86.2 meV per GPa.", "A slope of under 1 eV in the volume is within the method's error, so even its sign is unsure.", "The remaining notes are on the crystal's structure and ground state.", "The crystal's relaxation began in space group P1 with 77 atoms in the primitive cell, and ended within 0.03 Å of the higher symmetry of space group P-1."]}, "run_times": {"this_property": ["r²SCAN+rVV10 relaxation in a fixed cell, 11 runs (77 atoms, 48 k-points): from 1.9 min (1 step) to 11 min (11 steps) on 16 vCPUs, summing to 60 min.", "r²SCAN+rVV10 single point with band energies, 3 runs (77 atoms, 18 k-points): from 41 s (bands at 29 k-points) to 63 s (bands at 28 k-points) on 16 vCPUs, summing to 2.7 min.", "Together these used 17 vCPU-hours."]}}